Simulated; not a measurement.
{"formula": "CeCuIn", "space_group": "P-62m", "property": "a calculation that gave no result", "of": {"calculation": "the Raman spectrum"}, "method": {"name": "the Raman spectrum, for the crystal as relaxed in r²SCAN", "program": "dft"}, "notes": ["The remaining notes are on the crystal's structure and ground state.", "r²SCAN leaves the 4f electron of trivalent Ce at the Fermi level, which can make an insulator a metal. A partly filled 4f shell has several states in r²SCAN, and a calculation can end in one that is up to 0.1 eV per atom above the lowest.", "r²SCAN can give a metal moments that are too large, or that the real one lacks, and can choose the wrong order."], "caution": "The crystal's structure or ground state is in some doubt; see the notes after the results.", "structure": {"cell": {"a": 7.394, "c": 4.305}, "sites": [["Ce", "3f", 0.418, 0, 0], ["Cu", "1a", 0, 0, 0], ["Cu", "2d", "1/3", "2/3", 0.5], ["In", "3g", 0.7561, 0, 0.5]], "relaxed_in": "r²SCAN", "starting_structure": "a calculated one from the Materials Project"}, "ground_state": {"method": "r²SCAN", "program": "dft", "energy_above_hull_meV_per_atom": 0, "magnetic_order": "antiferromagnetic"}, "notes_on_the_results": {"notes": ["The electrons, or their response, did not reach self-consistency.", "The remaining notes are on the crystal's structure and ground state.", "Learned potentials relaxed some other structures of this formula and put them higher, and DFT didn't calculate them, so one may still be lower.", "In its magnetic order, a distortion shifts atoms by up to 0.03 Å, which is averaged out in the structure that is given."]}, "run_times": {"this_calculation": ["r²SCAN finite-difference Γ-point phonons with their ground state, with its SCF unconverged, 2 runs (18 atoms, 216 k-points, spin-polarised): 17 min to 1.9 h each on 16 vCPUs (Intel Xeon)."]}}